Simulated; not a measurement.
{"formula": "Ti3Al", "space_group": "Pmmn", "property": "dilute substitutional solute", "of": {"solute": "Mn"}, "method": {"name": "r²SCAN supercell, relaxed in a fixed cell and corrected for its strain", "program": "dft", "known_error": "In pure non-magnetic metals, plain r²SCAN missed 22 measured heats of solution by 0.13 eV on average and up to 0.5, 32 changes of volume by 0.6 Å³ and up to 3.8, with transition metals' the worst, and 18 bindings with a vacancy by 0.07 eV and up to 0.2, and all three heats at saturation were 0.3 to 0.7 eV too high; no compound was checked; no magnet was checked in this functional."}, "notes": ["One atom of Mn took the place of one of Ti or Al in an antiferromagnetic supercell of 64 atoms that repeats every 10.8 Å, and the atoms were relaxed in the fixed cell. Each of three unlike sites was calculated.", "An element's sites are numbered in the order in which the structure lists them."], "caution": "Some of these results are doubtful; see the notes after them.", "structure": {"origin_choice": 2, "cell": {"a": 4.642, "b": 5.589, "c": 5.149}, "sites": [["Ti", "2a", 0.25, 0.25, 0.1387], ["Ti", "4e", 0.25, 0.0024, 0.6524], ["Al", "2b", 0.25, 0.75, 0.1644]], "relaxed_in": "r²SCAN", "starting_structure": "a calculated one from the Open Quantum Materials Database"}, "values": {"replaces": "Ti", "site": ["Ti", "4e", 0.25, 0.0024, 0.6524], "heat_of_solution_from_its_element_eV": 0.13, "chemical_potential_of_the_replaced_atom_for_that_heat_from_its_element_eV": -0.11, "replaces_at_saturation": "Al", "heat_of_solution_at_saturation_eV": 0.48, "change_of_volume_Å3_per_solute_atom": -3.6, "solute_moment_μB": 3.5}, "ground_state": {"method": "r²SCAN", "program": "dft", "energy_above_hull_meV_per_atom": 13, "magnetic_order": "antiferromagnetic"}, "notes_on_the_results": {"notes": ["Its heat of solution on Ti2 is 0.13 eV, counted from antiferromagnetic δ-Mn (space group Im-3m, lower in r²SCAN than its usual form). That is for the growth of the host that favours the solute most, with a chemical potential, counted from the element at 0 K, of −0.11 eV for Ti, in equilibrium with solid Ti₂Al (structure by analogy). The heat would be 0.14 eV on Al and 0.25 eV on Ti1, in the growth that favours each. So those differences needn't be site preferences. The Mn prefers the site of Ti2 to that of Al by 0.35 eV where the host is grown poorest in Ti, and the site of Al to that of Ti2 by 0.10 eV where it is poorest in Al. At saturation the heat on Al is 0.48 eV, with chemical potentials, counted from the elements at 0 K, of −0.34 eV for Mn and −1.13 eV for Al, in equilibrium with elemental Ti and solid Ti₂MnAl from the Materials Project. The higher the heat at saturation, the less dissolves.", "With the Mn on Ti2, relaxing moves the nearest atoms: 8 Ti by 0.03 Å inwards on average; 4 Al by under 0.01 Å on average. The Mn ends 0.09 Å off the site, and as nearest neighbours has 8 Ti at 2.74 to 3.07 Å and 4 Al at 2.84 to 2.93 Å. By the cell's stress and the host's bulk modulus, each atom of Mn would shrink the crystal by 3.6 Å³, or 22% of a mean atom's volume. The Mn has a moment of 3.53 μB. A real solute's may fluctuate or be screened, which this calculation can't show, and its size and heat depend on it. The cell has a net moment of 3.78 μB, along the solute's.", "On Al the Mn would change the volume by −0.3 Å³, has a moment of 3.65 μB, and has 12 Ti at 2.78 to 3.08 Å. On Ti1 it would change the volume by −2.2 Å³, has a moment of 3.71 μB, and has 4 Al at 2.77 Å and 8 Ti at 2.85 to 3.01 Å.", "No site between the atoms was calculated. Each cell was relaxed again after the Mn had been pushed 0.3 Å off its place, so that no symmetry could hold it. That relaxation gained 0.07 eV for the lone Mn on Ti1, but a later run or check failed there, so the results above leave that out. A lower form may still have been missed. Zero-point motion and the entropy of vibrations are left out.", "The real host may have no moments, and any that they induce on the solute would then be false too.", "The remaining notes are on the crystal's structure and ground state.", "The crystal lies 13 meV per atom above another structure of this formula, one from the Materials Project in space group P6_3/mmc.", "DFT often gives a metal weak moments that the real one lacks, so this one's may not be real."]}, "run_times": {"this_property": ["Choice of a supercell: 2 s on 16 vCPUs (Intel Xeon).", "r²SCAN single point, 15 runs (spin-polarised): from 41 s (8 atoms, 1,512 k-points) to 21 min (64 atoms, 189 k-points) on 16 vCPUs, summing to 87 min.", "r²SCAN relaxation in a fixed cell, 10 runs (64 atoms, 16 k-points, spin-polarised): from 81 s (3 steps) to 8.9 min (7 steps) on 16 vCPUs, summing to 38 min.", "Together these used 33 vCPU-hours.", "Its runs, timed or not, include those on the perfect crystal, but not any shared ones behind its elements' energies and its competing phases."]}}